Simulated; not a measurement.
{"reaction": "BCl2(OtBu) → BCl(OtBu) + Cl", "what": "Loss of Cl from (tert-butoxy)dichloroborane as a radical, in the gas", "ligands": {"OtBu": "tert-butoxo"}, "about": "Each species is calculated as one uncharged molecule in vacuum, in its lowest form found, whatever its form in a real solid, liquid or vapour. Molecules are chosen to fill series, and some have never been made.", "series": ["Loss of Cl from MCl2(OtBu) as a radical, in the gas", "Loss of X from B(OtBu)X2 as a radical, in the gas", "Loss of Cl from BCl2Z as a radical, in the gas"], "method": {"program": "The DFT code, in Gaussian basis sets, with all electrons and scalar relativity (X2C).", "structures": "Shapes, conformers and spins were searched with the learned potential OrbMol-v2. The lowest few of each spin were then relaxed in PBE0-D3(BJ), which also gave the harmonic vibrations. That used x2c-TZVPPall on C and H, and the energies' basis on other atoms.", "energies": "Single points on those structures, each with a search for lower electronic states, in x2c-TZVPPall (quadruple zeta from K on) with added diffuse functions, and with no counterpoise correction. Open shells are unrestricted, and so is a singlet where that lowers it. Each species has the spin that is lowest in ωB97M-V, which is the main method. ωB97M(2) is a double hybrid.", "CCSD(T)": "On restricted Hartree–Fock orbitals, in x2c-TZVPPall, plus MP2's change on going to x2c-QZVPPall with added diffuse functions. Hf to Hg instead have cc-pwCVTZ-PP and cc-pwCVQZ-PP, with core potentials. The valence is correlated, with any shells just under it, and the rest is frozen. It isn't extrapolated to a complete basis.", "thermal_terms": "An ideal gas at 1 bar, of rigid rotors with PBE0-D3(BJ)'s unscaled harmonic vibrations. The entropy of modes under about 100 cm⁻¹ is damped by Grimme's formula. Only one conformer counts, so entropies and free energies of floppy molecules are rough. All the methods share these terms, and the spin–orbit shift.", "charges_and_bond_orders": "Intrinsic charges and spin populations come from the DFT code's own form of intrinsic atomic orbitals, and bond orders are Wiberg–Mayer indices in similar orbitals.", "spin_orbit_coupling": "Only degenerate radicals' first-order lowering is counted, from their PBE0 orbitals, or for a free atom from the DFT code's built-in PBE atom."}, "check_against_measurements": "This reaction counts as unchecked, as the check had too few cases like it. On 36 measured main-group bond enthalpies (nearly all to H, halogens or alkyls, and none of them to Ga or In), ωB97M-V is off by a mean of 10 kJ/mol (3.1%), and passes the marks that were set beforehand.", "check_of_the_search": "Of 139 random reactions that were searched again, with 2.5 times the effort and other random starts, 0 of 263 species and 2 of 32 saddles came out over 4 kJ/mol lower. The largest fall in a barrier was 41 kJ/mol (13%). The reaction enthalpies moved by a mean of 0.1 kJ/mol (0.04%). That leaves out 1 whose repeat hadn't ended.", "products_less_reactants": {"enthalpy_at_298_K_kJ_per_mol": {"ωB97M-V": 502.7, "PBE0-D3(BJ)": 485.7, "r²SCAN-D4": 479.3, "ωB97M(2)": 495.1, "CCSD(T)": 487.6}, "agreement": "The 5 values agree on its sign. They span 23 kJ/mol, or 5% of ωB97M-V's.", "its_parts_kJ_per_mol": {"ωB97M-V electronic energy": 511.5, "spin–orbit shift": -3.7, "PBE0-D3(BJ) zero-point energy": -8.9, "heating to 298 K": 3.7}, "PBE0-D3(BJ)_entropy_at_298_K_J_per_mol_K": 148, "ωB97M-V_Gibbs_energy_at_1_bar_kJ_per_mol": {"298 K": 458, "500 K": 428, "700 K": 397}, "D3(BJ)_dispersion's_part_of_PBE0's_value_kJ_per_mol": 7.7}, "the_broken_bond_in_PBE0-D3(BJ)": {"ligand": "Cl", "distances_Å": {"B–Cl": 1.768}, "bond_order": 1.11, "relaxed_force_constant_N_per_m": 314, "ligand's_intrinsic_charge_e": -0.12, "ligand's_Bader_charge_e": -0.71, "electronic_energy_to_part_the_unrelaxed_fragments_kJ_per_mol": 500, "their_relaxation_afterwards_kJ_per_mol": {"the rest": -6, "the ligand": 0}}, "ceilings_on_the_rate": {"method": "A rough ceiling, as no path was searched: the equilibrium constant, times the rate at which the two products would rejoin if every collision of hard spheres 5 Å across did so, and at most kT/h. A barrier to rejoining, a change of spin or the need to line up makes the real rate lower, perhaps by powers of ten. It's the forward rate alone, in the high-pressure limit, so a small molecule at a reactor's pressure can be far slower, and a surface far faster. The rates aren't checked against measurements, and an error of 10 kJ/mol changes one 8-fold at 300 °C. The methods share their entropies, whose error can be tenfold too, and isn't in the spread.", "200 °C": {"log10_of_the_rate_per_s": {"ωB97M-V": -37.8, "PBE0-D3(BJ)": -36.0, "r²SCAN-D4": -35.2, "ωB97M(2)": -37.0, "CCSD(T)": -36.2}, "spread_across_methods_in_powers_of_ten": 2.6, "in_ωB97M-V": {"set_by": "the products' parting", "ΔH_kJ_per_mol": 503, "log10_of_the_prefactor_of_exp(−ΔH/RT)_per_s": 17.7}}, "300 °C": {"log10_of_the_rate_per_s": {"ωB97M-V": -28.2, "PBE0-D3(BJ)": -26.6, "r²SCAN-D4": -26.0, "ωB97M(2)": -27.5, "CCSD(T)": -26.8}, "spread_across_methods_in_powers_of_ten": 2.1, "in_ωB97M-V": {"set_by": "the products' parting", "ΔH_kJ_per_mol": 503, "log10_of_the_prefactor_of_exp(−ΔH/RT)_per_s": 17.7}}, "400 °C": {"log10_of_the_rate_per_s": {"ωB97M-V": -21.4, "PBE0-D3(BJ)": -20.1, "r²SCAN-D4": -19.6, "ωB97M(2)": -20.8, "CCSD(T)": -20.2}, "spread_across_methods_in_powers_of_ten": 1.8, "in_ωB97M-V": {"set_by": "the products' parting", "ΔH_kJ_per_mol": 503, "log10_of_the_prefactor_of_exp(−ΔH/RT)_per_s": 17.7}}}, "species": [{"species": "BCl2(OtBu)", "name": "(tert-butoxy)dichloroborane", "formula": "C4H9BCl2O", "spin": "singlet", "starts_relaxed": {"by the learned potential": 32, "by DFT, until clearly higher": 1}, "in_PBE0-D3(BJ)": {"bonds_to_the_centre": [{"ligand": "Cl", "count": 2, "distances_Å": {"B–Cl": 1.768}, "bond_order": 1.11, "relaxed_force_constant_N_per_m": 314, "ligand's_intrinsic_charge_e": -0.12}, {"ligand": "OtBu", "count": 1, "distances_Å": {"B–O": 1.324}, "bond_order": 1.24, "relaxed_force_constant_N_per_m": 700, "ligand's_intrinsic_charge_e": -0.11}], "angles_degrees": {"Cl–B–Cl": [117], "Cl–B–O": [117, 126]}, "centre's_charge_e": {"intrinsic": 0.34, "Bader": 2.18}, "dipole_moment_D": 3.06, "highest_filled_level_eV": -8.6, "orbital_gap_eV": 8.29, "zero_point_energy_kJ_per_mol": 350.5, "entropy_at_298_K_J_per_mol_K": 404, "strongest_harmonic_infrared_bands_[cm⁻¹,km/mol]": [[943, 390], [1210, 156], [1396, 100], [1425, 611], [3145, 53]], "atoms_Å": "B 0.000 0.000 0.000; Cl 1.261 0.243 -1.215; Cl -1.225 1.258 0.139; C 2.112 -1.841 1.395; C 0.708 -2.234 0.972; C 0.701 -3.033 -0.318; C 0.015 -3.005 2.080; O -0.103 -1.042 0.812; H 2.629 -1.294 0.608; H 2.688 -2.739 1.621; H 2.078 -1.222 2.292; H 1.202 -2.498 -1.124; H -0.324 -3.251 -0.622; H 1.219 -3.980 -0.162; H -0.017 -2.411 2.994; H -1.008 -3.248 1.791; H 0.550 -3.933 2.285"}}, {"species": "BCl(OtBu)", "name": "(tert-butoxo)chloroboron", "formula": "C4H9BClO", "spin": "doublet", "⟨S²⟩_in_ωB97M-V": 0.752, "starts_relaxed": {"by the learned potential": 32, "by DFT, until clearly higher": 2}, "in_PBE0-D3(BJ)": {"bonds_to_the_centre": [{"ligand": "Cl", "count": 1, "distances_Å": {"B–Cl": 1.749}, "bond_order": 1.25, "relaxed_force_constant_N_per_m": 326, "ligand's_intrinsic_charge_e": -0.08}, {"ligand": "OtBu", "count": 1, "distances_Å": {"B–O": 1.321}, "bond_order": 1.32, "relaxed_force_constant_N_per_m": 706, "ligand's_intrinsic_charge_e": -0.1}], "angles_degrees": {"Cl–B–O": [122]}, "centre's_charge_e": {"intrinsic": 0.18, "Bader": 1.52}, "centre's_intrinsic_spin_population": 0.87, "dipole_moment_D": 3.04, "highest_filled_level_eV": -5.75, "orbital_gap_eV": 4.28, "zero_point_energy_kJ_per_mol": 341.6, "entropy_at_298_K_J_per_mol_K": 387, "strongest_harmonic_infrared_bands_[cm⁻¹,km/mol]": [[830, 127], [1205, 149], [1395, 127], [1408, 449], [3145, 61]], "atoms_Å": "B 0.000 0.000 0.000; Cl 0.195 -0.198 1.726; C -2.611 1.454 -2.077; C -1.266 0.765 -1.959; C -0.147 1.644 -2.483; C -1.277 -0.590 -2.641; O -1.069 0.566 -0.530; H -2.842 1.647 -3.126; H -2.601 2.404 -1.542; H -3.398 0.828 -1.657; H -0.296 1.850 -3.544; H 0.818 1.149 -2.358; H -0.124 2.594 -1.946; H -1.468 -0.469 -3.709; H -0.315 -1.089 -2.515; H -2.058 -1.224 -2.219"}}, {"species": "Cl", "name": "chlorine atom", "formula": "Cl", "smiles": "[Cl]", "spin": "doublet", "⟨S²⟩_in_ωB97M-V": 0.752}], "run_times": ["search over shapes, conformers and spins, with the learned potential OrbMol-v2, 2 runs (16 to 17 atoms): 76 to 104 s each on 4 vCPUs (AMD EPYC).", "PBE0-D3(BJ) relaxations and vibrations, in the DFT code, 2 runs (16 to 17 atoms): 129 to 166 s each on 8 vCPUs (AMD EPYC).", "single points in four functionals, with PBE0's charges and bond orders, in the DFT code, 2 runs (16 to 17 atoms): 90 to 103 s each on 8 vCPUs (AMD EPYC).", "PBE0-D3(BJ) relaxations and vibrations, in the DFT code (1 atoms): 5 s on 4 vCPUs (Intel Xeon).", "single points in four functionals, with PBE0's charges and bond orders, in the DFT code (1 atoms): 7 s on 4 vCPUs (Intel Xeon).", "CCSD(T) in a triple-zeta basis, and MP2 in a quadruple-zeta one, in the DFT code, 2 runs (16 to 17 atoms): 333 to 677 s each on 16 vCPUs (AMD EPYC).", "CCSD(T) in a triple-zeta basis, and MP2 in a quadruple-zeta one, in the DFT code (1 atoms): 4 s on 4 vCPUs (AMD EPYC).", "PBE0-D3(BJ) single points of the two unrelaxed fragments, in the DFT code (16 atoms): 10 s on 4 vCPUs (AMD EPYC)."]}